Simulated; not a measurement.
{"fragment": "CH3C(O)2CHC(CH2)O", "formula": "C5H6O3", "face": "Rh(100)", "about": "Part of a network of reactions for the thermal atomic layer deposition of Rh on itself. The slab was cut from the crystal at rev-vdW-DF2's lattice (a = 3.811 Å), and is 7.6 Å thick, with its lowest 60% of atoms held. In rev-vdW-DF2 its surface energy is 14% above that of the lowest face that was tried, (111). In rev-vdW-DF2's tests of this slab with Cl, CO and an adatom, a finer k-mesh than the energies' moved an energy of adsorption by up to 0.01 eV (0.6%), a wider cell (where the site was the same) by 0.007 eV (0.4%), and more held layers by 0.02 eV (1.1%), where the percentages are of those energies' mean size.", "method": "Plane-wave PAW DFT. rev-vdW-DF2 made the structures and vibrations, from starts that learned potentials proposed, and r²SCAN+rVV10, optB88-vdW and RPBE are single points on those structures. optB88-vdW is close kin to rev-vdW-DF2, so their agreement shows little, and RPBE has no dispersion, so it binds large fragments too weakly. A star marks what is adsorbed. Each fragment is alone in its cell on a clean face, where a film that grows is crowded and rough. Energies are electronic, with no zero-point energy unless they say so. The slab is Rh80, with its lowest 48 atoms held, in a cell of 1.16 nm² by 25 Å, with a dipole correction. Its k-mesh is 2×2 shifted for structures and 3×3 for energies, which are extrapolated from a Gaussian smearing of 0.2 eV. Each energy had a search for lower electronic states. rev-vdW-DF2's also tested for a magnet, and the other methods have spin only where it found one. Free molecules and solids were relaxed in rev-vdW-DF2 too, in cells and meshes of their own, and each method has one cutoff for them and the slab. Atoms count as bonded within 1.22 times the sum of their covalent radii plus 0.1 Å, and hollows of different stacking aren't told apart. Wavenumbers are with the slab held still, so by the reduced mass the stretch of a bond to one of its atoms is too low, by up to about half where that atom is much the lighter.", "search": "The learned potential PET-MAD relaxed 112 starts, which were made by docking it at random sites. It then tried 96 changes to the lowest. Another learned potential relaxed 144 more starts. DFT relaxed 4 of the proposed structures.", "known_errors": ["Against 9 binding energies of H, O and small molecules on Ru, Rh and Ir, derived from measurements, the mean absolute error was 0.33 eV (29% of the mean size) in rev-vdW-DF2, 0.49 (43%) in r²SCAN+rVV10, 0.33 (29%) in optB88-vdW and 0.29 (25%) in RPBE. In rev-vdW-DF2, all of them were too strong. RPBE's error is mostly that of NH₃ and two alkanes, which it binds too weakly or not at all. In rev-vdW-DF2, 7 differences between them of over 0.2 eV (0.61 on average) were 25% off, and 100% had the right sign. So rev-vdW-DF2 missed our pass mark (0.2 eV and 25%, with differences under 50% off and 85% right in sign). Trends between faces are barely tested. No measured case had a halogen, a precursor or a large ligand, or was on Mo or a compound.", "A random 75 early fragments were searched again, about three times as hard and from another seed. In rev-vdW-DF2 that found a state over 0.1 eV lower (3% of a mean formation energy) in 6 of them, by at most 0.8 eV. The larger ones among them had had about 50 to 65 starts on PET-MAD, where later ones have 112."], "first_starts_that_became_something_else_on_PET-MAD": {"CH3C(O)CHC(CH2)O* + O*": 23, "cyclo[C(O)CH(C(CH3)(O)2)CH2]*": 6, "cyclo[C(CH2)(O)CHC(CH3)(O)O]*": 2, "CH3C(O)2CC(CH2)O* + H*": 2, "others": 6}, "formation_energy_eV": {"reaction": "5 CH4(g) + 3 H2O(g) → CH3C(O)2CHC(CH2)O* + 10 H2(g)", "rev-vdW-DF2": 4.51, "r²SCAN+rVV10": 4.76, "optB88-vdW": 4.35, "RPBE": 7.52, "range": "3.17 eV, 60% of their mean size (0.41 eV without RPBE)", "signs": "agree"}, "in_rev-vdW-DF2": {"bonded": "C to 1 Rh (×3); O to 2 Rh (×2); O to 1 Rh", "bonds_to_the_slab_Å": {"C1–Rh(s)": [2.12], "C4–Rh(s)": [2.52], "O5–Rh(s)": [2.15, 2.15], "C6–Rh(s)": [2.09], "O13–Rh(s)": [1.98], "O14–Rh(s)": [2.06, 2.06]}, "own_bonds_Å": {"C1–C4": 1.45, "C4–O5": 1.34, "C4–C6": 1.45, "C6–C8": 1.54, "C8–C9": 1.53, "C8–O13": 1.39, "C8–O14": 1.46}, "bader_charge_e": -1.3, "bader_charges_e": {"C1": -0.11, "C4": 0.56, "O5": -1.01, "C6": -0.1, "C8": 0.96, "C9": 0.03, "O13": -0.95, "O14": -0.89}, "work_function_eV": {"clean": 5.37, "with_it": 4.9}, "d_band_centre_of_the_bonded_atoms_when_clean_eV": -1.69, "largest_move_of_a_slab_atom_Å": 0.15, "wavenumbers_cm-1": "118 139 159 199 220 231 269 305 330 374 394 411 488 512 550 570 620 655 683 699 810 876 891 908 921 987 1030 1079 1117 1168 1252 1332 1340 1405 1421 1429 2956 2996 3005 3036 3039 3081", "poses_and_their_eV_above_it_on_the_structures_mesh": [["C to 1 Rh (×3); O to 2 Rh (×2); O to 1 Rh", 0.0], ["C to 1 Rh (×3); O to 2 Rh (×3)", 0.13], ["C to 1 Rh (×3); O to 2 Rh (×2); O to 1 Rh", 0.3], ["C to 2 Rh; H to 1 Rh; C to 1 Rh (×2); O to 1 Rh (×2); O to 2 Rh", 0.43]], "structure_Å": "C1 0.00 0.00 2.15; H2 0.57 -0.87 2.51; H3 -0.97 0.14 2.63; C4 0.78 1.20 1.95; O5 2.09 1.04 1.67; C6 0.21 2.53 2.06; H7 -0.75 2.55 2.58; C8 1.00 3.82 2.35; C9 1.39 3.93 3.82; H10 0.49 3.93 4.45; H11 2.04 3.09 4.10; H12 1.93 4.88 3.98; O13 0.20 4.90 2.01; O14 2.26 3.87 1.60; Rh(s) -0.26 -0.27 0.07; Rh(s) -0.26 2.44 0.02; Rh(s) 2.50 -0.33 0.06; Rh(s) 2.55 2.46 0.13; Rh(s) -0.24 5.14 0.09; Rh(s) 2.51 5.21 0.06"}, "run_times": ["a search for a fragment's poses with the learned potential PET-MAD (94 atoms): 691 s on 16 vCPUs (AMD EPYC).", "relaxations with a learned potential, and not DFT (94 atoms): 12 s on one shared H100.", "rev-vdW-DF2 relaxation of a slab, 5 runs (80 to 94 atoms): 67 to 166 s each on 16 vCPUs (AMD EPYC, Intel Xeon).", "rev-vdW-DF2 single point on a slab, with a search for lower electronic states, 3 runs (80 to 94 atoms): 36 to 680 s each on 16 vCPUs (AMD EPYC).", "r²SCAN+rVV10 single point on a slab, with a search for lower electronic states, 2 runs (80 to 94 atoms): 157 to 250 s each on 16 vCPUs (AMD EPYC).", "optB88-vdW single point on a slab, with a search for lower electronic states, 2 runs (80 to 94 atoms): 129 to 254 s each on 16 vCPUs (Intel Xeon).", "RPBE single point on a slab, with a search for lower electronic states, 2 runs (80 to 94 atoms): 47 to 153 s each on 16 vCPUs (AMD EPYC, Intel Xeon).", "rev-vdW-DF2 force constants of an adsorbate by finite differences in the DFT code, 3 runs (94 atoms): 696 to 1,674 s each on 16 vCPUs (AMD EPYC, Intel Xeon)."]}